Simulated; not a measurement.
{"reaction": "AlH3(NCMe) → AlH3 + MeCN", "what": "Loss of NCMe from (acetonitrile)trihydridoaluminium as a neutral molecule, in the gas", "ligands": {"NCMe": "acetonitrile"}, "about": "Each species is calculated as one uncharged molecule in vacuum, in its lowest form found, whatever its form in a real solid, liquid or vapour. Molecules are chosen to fill series, and some have never been made.", "series": ["Loss of NCMe from MH3(NCMe) as a neutral molecule, in the gas", "Loss of L from AlH3L as a neutral molecule, in the gas", "Loss of NCMe from Al(NCMe)Z3 as a neutral molecule, in the gas"], "method": {"program": "The DFT code, in Gaussian basis sets, with all electrons and scalar relativity (X2C).", "structures": "Shapes, conformers and spins were searched with the learned potential OrbMol-v2. The lowest few of each spin were then relaxed in PBE0-D3(BJ), which also gave the harmonic vibrations. That used x2c-TZVPPall on C and H, and the energies' basis on other atoms.", "energies": "Single points on those structures, each with a search for lower electronic states, in x2c-TZVPPall (quadruple zeta from K on) with added diffuse functions, and with no counterpoise correction. Open shells are unrestricted, and so is a singlet where that lowers it. Each species has the spin that is lowest in ωB97M-V, which is the main method. ωB97M(2) is a double hybrid.", "CCSD(T)": "On restricted Hartree–Fock orbitals, in x2c-TZVPPall, plus MP2's change on going to x2c-QZVPPall with added diffuse functions. Hf to Hg instead have cc-pwCVTZ-PP and cc-pwCVQZ-PP, with core potentials. The valence is correlated, with any shells just under it, and the rest is frozen. It isn't extrapolated to a complete basis.", "thermal_terms": "An ideal gas at 1 bar, of rigid rotors with PBE0-D3(BJ)'s unscaled harmonic vibrations. The entropy of modes under about 100 cm⁻¹ is damped by Grimme's formula. Only one conformer counts, so entropies and free energies of floppy molecules are rough. All the methods share these terms, and the spin–orbit shift.", "charges_and_bond_orders": "Intrinsic charges and spin populations come from the DFT code's own form of intrinsic atomic orbitals, and bond orders are Wiberg–Mayer indices in similar orbitals.", "spin_orbit_coupling": "Only degenerate radicals' first-order lowering is counted, from their PBE0 orbitals, or for a free atom from the DFT code's built-in PBE atom."}, "check_against_measurements": "On 25 measured binding enthalpies of neutral ligands (mostly CO on transition metals, and amines and ethers on group 13), ωB97M-V is off by a mean of 13 kJ/mol (12%), and misses the marks that were set beforehand. Its changes between like molecules are 52% off, and 23 of the 27 clear ones have the right sign. The other methods' mean errors are PBE0-D3(BJ) 14% (a miss), r²SCAN-D4 17% (a miss), ωB97M(2) 27% (a miss), CCSD(T) 9.9% on 18. CCSD(T)'s leaves out 2 cases with a free Cu atom or opposed spins, withheld by a rule made after this check showed that such values can be far off.", "check_of_the_search": "Of 139 random reactions that were searched again, with 2.5 times the effort and other random starts, 0 of 263 species and 2 of 32 saddles came out over 4 kJ/mol lower. The largest fall in a barrier was 41 kJ/mol (13%). The reaction enthalpies moved by a mean of 0.1 kJ/mol (0.04%). That leaves out 1 whose repeat hadn't ended.", "products_less_reactants": {"enthalpy_at_298_K_kJ_per_mol": {"ωB97M-V": 84.1, "PBE0-D3(BJ)": 91.2, "r²SCAN-D4": 95.6, "ωB97M(2)": 83.7, "CCSD(T)": 83.9}, "agreement": "The 5 values agree on its sign. They span 12 kJ/mol, or 14% of ωB97M-V's.", "its_parts_kJ_per_mol": {"ωB97M-V electronic energy": 91.1, "spin–orbit shift": 0.0, "PBE0-D3(BJ) zero-point energy": -8.5, "heating to 298 K": 1.5}, "PBE0-D3(BJ)_entropy_at_298_K_J_per_mol_K": 124, "ωB97M-V_Gibbs_energy_at_1_bar_kJ_per_mol": {"298 K": 47, "500 K": 20, "700 K": -6}, "D3(BJ)_dispersion's_part_of_PBE0's_value_kJ_per_mol": 4.7}, "the_broken_bond_in_PBE0-D3(BJ)": {"ligand": "NCMe", "distances_Å": {"Al–N": 2.025}, "bond_order": 0.46, "relaxed_force_constant_N_per_m": 99, "ligand's_intrinsic_charge_e": 0.23, "ligand's_Bader_charge_e": -0.02, "electronic_energy_to_part_the_unrelaxed_fragments_kJ_per_mol": 114, "their_relaxation_afterwards_kJ_per_mol": {"the rest": -16, "the ligand": 0}}, "ceilings_on_the_rate": {"method": "A rough ceiling, as no path was searched: the equilibrium constant, times the rate at which the two products would rejoin if every collision of hard spheres 5 Å across did so, and at most kT/h. A barrier to rejoining, a change of spin or the need to line up makes the real rate lower, perhaps by powers of ten. It's the forward rate alone, in the high-pressure limit, so a small molecule at a reactor's pressure can be far slower, and a surface far faster. The rates aren't checked against measurements, and an error of 10 kJ/mol changes one 8-fold at 300 °C. The methods share their entropies, whose error can be tenfold too, and isn't in the spread.", "200 °C": {"log10_of_the_rate_per_s": {"ωB97M-V": 7.3, "PBE0-D3(BJ)": 6.5, "r²SCAN-D4": 6.1, "ωB97M(2)": 7.4, "CCSD(T)": 7.3}, "spread_across_methods_in_powers_of_ten": 1.3, "in_ωB97M-V": {"set_by": "the products' parting", "ΔH_kJ_per_mol": 82, "log10_of_the_prefactor_of_exp(−ΔH/RT)_per_s": 16.4}}, "300 °C": {"log10_of_the_rate_per_s": {"ωB97M-V": 8.9, "PBE0-D3(BJ)": 8.3, "r²SCAN-D4": 7.9, "ωB97M(2)": 9.0, "CCSD(T)": 9.0}, "spread_across_methods_in_powers_of_ten": 1.1, "in_ωB97M-V": {"set_by": "the products' parting", "ΔH_kJ_per_mol": 81, "log10_of_the_prefactor_of_exp(−ΔH/RT)_per_s": 16.3}}, "400 °C": {"log10_of_the_rate_per_s": {"ωB97M-V": 10.1, "PBE0-D3(BJ)": 9.5, "r²SCAN-D4": 9.2, "ωB97M(2)": 10.1, "CCSD(T)": 10.1}, "spread_across_methods_in_powers_of_ten": 0.9, "in_ωB97M-V": {"set_by": "the products' parting", "ΔH_kJ_per_mol": 79, "log10_of_the_prefactor_of_exp(−ΔH/RT)_per_s": 16.2}}}, "species": [{"species": "AlH3(NCMe)", "name": "(acetonitrile)trihydridoaluminium", "formula": "C2H6AlN", "spin": "singlet", "starts_relaxed": {"by the learned potential": 40, "by DFT, until clearly higher": 1}, "in_PBE0-D3(BJ)": {"bonds_to_the_centre": [{"ligand": "H", "count": 3, "distances_Å": {"Al–H": 1.598}, "bond_order": 0.91, "relaxed_force_constant_N_per_m": 195, "ligand's_intrinsic_charge_e": -0.25}, {"ligand": "NCMe", "count": 1, "distances_Å": {"Al–N": 2.025}, "bond_order": 0.46, "relaxed_force_constant_N_per_m": 99, "ligand's_intrinsic_charge_e": 0.23}], "angles_degrees": {"H–Al–H": [117, 118], "H–Al–N": [99]}, "centre's_charge_e": {"intrinsic": 0.53, "Bader": 2.28}, "dipole_moment_D": 8.35, "highest_filled_level_eV": -7.16, "orbital_gap_eV": 6.31, "zero_point_energy_kJ_per_mol": 175.8, "entropy_at_298_K_J_per_mol_K": 326, "strongest_harmonic_infrared_bands_[cm⁻¹,km/mol]": [[525, 60], [744, 564], [759, 353], [1848, 640], [1868, 46]], "atoms_Å": "Al 0.000 0.000 0.000; H -0.961 -0.070 -1.275; H 0.959 -1.250 0.272; H -0.517 0.824 1.268; C 3.125 2.994 -1.587; C 2.148 2.057 -1.092; N 1.373 1.314 -0.700; H 4.109 2.524 -1.601; H 2.858 3.302 -2.598; H 3.154 3.870 -0.939"}}, {"species": "AlH3", "name": "aluminium trihydride", "formula": "H3Al", "spin": "singlet", "starts_relaxed": {"by the learned potential": 16, "by DFT, until clearly higher": 3}, "in_PBE0-D3(BJ)": {"bonds_to_the_centre": [{"ligand": "H", "count": 3, "distances_Å": {"Al–H": 1.584}, "bond_order": 0.93, "relaxed_force_constant_N_per_m": 212, "ligand's_intrinsic_charge_e": -0.23}], "angles_degrees": {"H–Al–H": [120]}, "centre's_charge_e": {"intrinsic": 0.7, "Bader": 2.22}, "dipole_moment_D": 0.0, "highest_filled_level_eV": -8.57, "orbital_gap_eV": 6.8, "zero_point_energy_kJ_per_mol": 48.1, "entropy_at_298_K_J_per_mol_K": 208, "strongest_harmonic_infrared_bands_[cm⁻¹,km/mol]": [[702, 324], [785, 414], [1927, 516]], "atoms_Å": "Al 0.000 0.000 0.000; H 0.311 0.949 -1.230; H 1.128 -0.303 1.071; H -1.438 -0.645 0.160"}}, {"species": "MeCN", "name": "acetonitrile", "formula": "C2H3N", "smiles": "CC#N", "spin": "singlet"}], "run_times": ["search over shapes, conformers and spins, with the learned potential OrbMol-v2, 3 runs (4 to 10 atoms): 11 to 42 s each on 4 vCPUs (AMD EPYC, Intel Xeon).", "PBE0-D3(BJ) relaxations and vibrations, in the DFT code, 3 runs (4 to 10 atoms): 22 to 81 s each on 4 vCPUs (AMD EPYC).", "single points in four functionals, with PBE0's charges and bond orders, in the DFT code, 3 runs (4 to 10 atoms): 12 to 60 s each on 4 vCPUs (AMD EPYC).", "CCSD(T) in a triple-zeta basis, and MP2 in a quadruple-zeta one, in the DFT code (10 atoms): 22 s on 8 vCPUs (AMD EPYC).", "CCSD(T) in a triple-zeta basis, and MP2 in a quadruple-zeta one, in the DFT code, 2 runs (4 to 6 atoms): 5 to 6 s each on 4 vCPUs (AMD EPYC).", "PBE0-D3(BJ) single points of the two unrelaxed fragments, in the DFT code (4 atoms): 5 s on 4 vCPUs (AMD EPYC)."]}